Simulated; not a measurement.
{"material": "amorphous Al₀.₆Sc₀.₄O₁.₅ on InGaAs₂", "family": "amorphous insulators on silicon, germanium and other cubic channels", "design": {"channel": "InGaAs2", "host": "Al", "guest": "Sc", "share": 0.4, "nitrogen": 0}, "what": "one periodic stack of amorphous Al₀.₆Sc₀.₄O₁.₅ and InGaAs₂(001), with two interfaces", "formula": "Al38Ga24In24Sc26As40O108", "method": "A stack is periodic, with two abrupt interfaces on InGaAs₂(001), and has no native oxide, interlayer, hydrogen or fixed charge. Both of the channel's faces end in Ga and In. The insulator has just enough extra anions to take the electrons of the faces' cut bonds. The channel is an unstrained, ordered cell of eight atoms, and not a random alloy. The insulator was melted and quenched between the faces by the learned potential PET-MAD, with every mass set to 25 u, under restraints that keep the channel whole, its back bonds free of anions, the anions apart and the film unpolarised. Then r²SCAN relaxed it for up to about eight steps at one k-point, with the channel's inner planes held, and lined up the two sides by the potentials at their atoms. The insulator's edges are medians over 6 cells of the glass alone, which PET-MAD quenched and r²SCAN relaxed. They are from PBE0 with 1/ε∞ of exact exchange, in one snapshot of PET-MAD's zero-point and 300 K vibrations. The channel's edges are HSE06's at r²SCAN's lattice, with the valence edge raised as spin–orbit coupling raises r²SCAN's. The code is our DFT code, but for the channel's lattice and spin–orbit shift and the glass's ε∞, which are VASP's.", "check_against_measurements": {"summary": "This method failed its check, against internal photoemission from one group on 12 channels and photoemission from seven groups on silicon. Between channels, a change in the insulator's conduction edge over the channel's valence edge was 0.68 eV off (root mean square), where 0.5 was allowed and predicting no change gives 0.70. A change of insulator was 0.69 eV off for electrons, against 0.64, and 0.87 for holes, against 0.92. Without silica, both were about twice as far off as predicting no change. Against internal photoemission, the conduction edges of insulators other than silica lay 0.5 eV too low on silicon, on average, and 0.5 eV too high on germanium. Barriers for holes were 0.7 eV too high on average, and Al₂O₃'s and HfO₂'s on silicon 0.9 to 2.3 eV too high. Nine of the alloy channels weren't compared, SiGe among them. The channel's gap, which the barrier for electrons subtracts, is unchecked, as are the density, the permittivity and the bonds.", "properties": {}}, "caveats": ["The potential feels no long-range field, and it sets where the ions near the interface end up, and so the interface's dipole. Melting eight pairs again in r²SCAN moved their mean barriers by up to 0.7 eV, and the standard errors leave that out.", "A stack has a gap if r²SCAN gives it over 0.3 eV at its one k-point. The others are averaged in, and the mean is unsound if they are the majority.", "By our own rule, a cell is partly crystallised if its cations' strongest Bragg peak is over half a perfect crystal's. Glassy ones have 0.15 to 0.4 of it, and some lie between.", "The hybrid's gaps of these glasses can miss those of real films by about 2 eV either way. Silica's is 9.9 eV against a measured 8.9 (Afanas'ev and Stesmans, 2000)."], "against_photoemission": "This very pair wasn't compared. In the check's Al₂O₃ on InGaAs₂, the insulator's conduction edge over the channel's valence edge is 0.27 eV below one group's measured value, and the barrier for holes is 1.33 eV above what follows from that group's gap of the insulator. This design may miss by another amount.", "this_stack": {"electron_barrier_ev": 3.363, "hole_barrier_ev": 2.634, "r2scan_gap_at_one_k_point_ev": 1.48}, "mean_of_all_stacks": {"electron_barrier_ev": 2.915, "hole_barrier_ev": 3.08, "percent_with_a_gap": 100.0}, "partly_crystallised": false, "strongest_bragg_peak_of_the_cations": 0.141, "mean_atom_of_the_channel_faces": {"bonds_to_insulator_anions": 2.062, "bonds_to_insulator_cations": 0.188, "bonds_along_the_face": 0.0, "share_with_under_four_bonds": 0.062}, "largest_force_left_ev_angstrom": 0.148, "quench_ps": 13.8, "structure_from_learned_potential": {"lattice_angstrom": [[11.782, 0.0, 0.0], [0.0, 11.782, 0.0], [0.0, 0.0, 32.603]], "sites_fractional": [["Ga", 0.0321, 0.0307, 0.451], ["In", 0.2346, 0.2513, 0.4585], ["Ga", 0.985, 0.4898, 0.4493], ["In", 0.2724, 0.7611, 0.4558], ["Ga", 0.4776, 0.9838, 0.453], ["In", 0.7556, 0.2627, 0.455], ["Ga", 0.5218, 0.5225, 0.4407], ["In", 0.728, 0.7302, 0.4529], ["As", 0.1137, 0.3741, 0.4061], ["As", 0.3862, 0.1383, 0.4122], ["As", 0.1212, 0.8745, 0.4105], ["As", 0.3869, 0.6376, 0.4032], ["As", 0.6273, 0.3786, 0.4022], ["As", 0.8904, 0.1343, 0.4088], ["As", 0.612, 0.8759, 0.4084], ["As", 0.8865, 0.6349, 0.4075], ["Ga", 0.0002, 0.2529, 0.3603], ["In", 0.255, 0.0056, 0.3643], ["Ga", 0.0043, 0.756, 0.3623], ["In", 0.2504, 0.502, 0.3618], ["Ga", 0.5035, 0.2539, 0.3621], ["In", 0.753, 0.004, 0.3636], ["Ga", 0.5033, 0.7565, 0.3592], ["In", 0.7586, 0.5073, 0.3601], ["As", 0.1151, 0.125, 0.3162], ["As", 0.385, 0.375, 0.3162], ["As", 0.1151, 0.625, 0.3162], ["As", 0.385, 0.875, 0.3162], ["As", 0.6151, 0.125, 0.3162], ["As", 0.885, 0.375, 0.3162], ["As", 0.6151, 0.625, 0.3162], ["As", 0.885, 0.875, 0.3162], ["Ga", 0.0, 0.0, 0.271], ["In", 0.25, 0.25, 0.271], ["Ga", 0.0, 0.5, 0.271], ["In", 0.25, 0.75, 0.271], ["Ga", 0.5, 0.0, 0.271], ["In", 0.75, 0.25, 0.271], ["Ga", 0.5, 0.5, 0.271], ["In", 0.75, 0.75, 0.271], ["As", 0.1151, 0.375, 0.2259], ["As", 0.385, 0.125, 0.2259], ["As", 0.1151, 0.875, 0.2259], ["As", 0.385, 0.625, 0.2259], ["As", 0.6151, 0.375, 0.2259], ["As", 0.885, 0.125, 0.2259], ["As", 0.6151, 0.875, 0.2259], ["As", 0.885, 0.625, 0.2259], ["Ga", 0.0, 0.25, 0.1807], ["In", 0.25, 0.0, 0.1807], ["Ga", 0.0, 0.75, 0.1807], ["In", 0.25, 0.5, 0.1807], ["Ga", 0.5, 0.25, 0.1807], ["In", 0.75, 0.0, 0.1807], ["Ga", 0.5, 0.75, 0.1807], ["In", 0.75, 0.5, 0.1807], ["As", 0.1151, 0.125, 0.1355], ["As", 0.385, 0.375, 0.1355], ["As", 0.1151, 0.625, 0.1355], ["As", 0.385, 0.875, 0.1355], ["As", 0.6151, 0.125, 0.1355], ["As", 0.885, 0.375, 0.1355], ["As", 0.6151, 0.625, 0.1355], ["As", 0.885, 0.875, 0.1355], ["Ga", 0.9985, 0.0061, 0.0903], ["In", 0.2493, 0.2465, 0.091], ["Ga", 0.0007, 0.5054, 0.0907], ["In", 0.2551, 0.7425, 0.0915], ["Ga", 0.5019, 0.0005, 0.0905], ["In", 0.7547, 0.2475, 0.0897], ["Ga", 0.5047, 0.5, 0.091], ["In", 0.7531, 0.7479, 0.0884], ["As", 0.1199, 0.3811, 0.0478], ["As", 0.381, 0.1182, 0.0457], ["As", 0.1211, 0.8769, 0.0519], ["As", 0.3929, 0.6222, 0.0421], ["As", 0.6185, 0.3766, 0.0467], ["As", 0.8965, 0.138, 0.0412], ["As", 0.6306, 0.8903, 0.0421], ["As", 0.888, 0.6234, 0.0413], ["Ga", 0.9984, 0.2884, 0.9959], ["In", 0.2637, 0.9716, 0.0019], ["Ga", 0.9937, 0.7773, 0.0058], ["In", 0.2845, 0.4607, 0.002], ["Ga", 0.5035, 0.2435, 0.0058], ["In", 0.7473, 0.0386, 0.9942], ["Ga", 0.4771, 0.7909, 0.0087], ["In", 0.7596, 0.4825, 0.9979], ["Al", 0.3471, 0.4428, 0.7976], ["Sc", 0.7059, 0.7307, 0.6627], ["O", 0.6081, 0.6127, 0.4767], ["O", 0.893, 0.2884, 0.6919], ["Sc", 0.1229, 0.0359, 0.5389], ["O", 0.48, 0.4536, 0.7727], ["Al", 0.0871, 0.0159, 0.6445], ["O", 0.1855, 0.4957, 0.5669], ["O", 0.7209, 0.2329, 0.7745], ["O", 0.0085, 0.3633, 0.7918], ["O", 0.575, 0.6089, 0.6328], ["Al", 0.3539, 0.6269, 0.6691], ["Al", 0.8821, 0.937, 0.6964], ["Sc", 0.6393, 0.5286, 0.901], ["O", 0.3807, 0.4911, 0.6431], ["O", 0.1803, 0.9775, 0.9458], ["O", 0.9752, 0.9948, 0.5027], ["O", 0.4472, 0.4452, 0.4808], ["Sc", 0.3165, 0.4818, 0.5217], ["O", 0.3869, 0.8678, 0.9753], ["O", 0.3383, 0.5198, 0.8421], ["O", 0.8998, 0.2136, 0.8919], ["O", 0.2195, 0.4978, 0.7754], ["O", 0.3545, 0.258, 0.609], ["Al", 0.8815, 0.041, 0.5959], ["O", 0.3658, 0.8957, 0.4805], ["O", 0.5678, 0.1114, 0.7318], ["O", 0.5714, 0.3702, 0.625], ["Al", 0.1507, 0.5483, 0.6209], ["O", 0.9818, 0.9813, 0.9002], ["O", 0.776, 0.6006, 0.533], ["Al", 0.1434, 0.926, 0.7339], ["O", 0.3343, 0.1084, 0.863], ["Sc", 0.1681, 0.5728, 0.8467], ["O", 0.7935, 0.8295, 0.4985], ["O", 0.4602, 0.8959, 0.7203], ["Sc", 0.2877, 0.9706, 0.8959], ["O", 0.8484, 0.753, 0.7957], ["Sc", 0.0294, 0.0154, 0.8371], ["O", 0.7795, 0.4486, 0.6216], ["Sc", 0.5728, 0.9957, 0.6794], ["O", 0.3034, 0.0675, 0.5472], ["O", 0.5086, 0.975, 0.8385], ["Al", 0.24, 0.83, 0.5905], ["Sc", 0.8084, 0.3457, 0.7411], ["O", 0.3772, 0.7592, 0.6454], ["Al", 0.1396, 0.637, 0.931], ["O", 0.8332, 0.1831, 0.6023], ["O", 0.6042, 0.1607, 0.9754], ["Sc", 0.782, 0.6569, 0.7437], ["O", 0.1031, 0.1718, 0.8441], ["Al", 0.8674, 0.5705, 0.6297], ["O", 0.1474, 0.1072, 0.478], ["O", 0.889, 0.4269, 0.8821], ["O", 0.8109, 0.7056, 0.6135], ["O", 0.6407, 0.4219, 0.5365], ["O", 0.1489, 0.2232, 0.5578], ["Sc", 0.1793, 0.6172, 0.7282], ["O", 0.851, 0.4152, 0.4699], ["O", 0.037, 0.6244, 0.8932], ["Al", 0.2542, 0.8439, 0.8271], ["Al", 0.6868, 0.9825, 0.8391], ["O", 0.0356, 0.9426, 0.6944], ["Sc", 0.5072, 0.7662, 0.6034], ["O", 0.2275, 0.8002, 0.7265], ["O", 0.2485, 0.0244, 0.7154], ["O", 0.1778, 0.7216, 0.8153], ["O", 0.3363, 0.9005, 0.7872], ["O", 0.1703, 0.4982, 0.9534], ["O", 0.8391, 0.5004, 0.7604], ["Al", 0.6397, 0.1821, 0.9197], ["O", 0.8119, 0.9438, 0.5646], ["O", 0.1437, 0.2458, 0.733], ["O", 0.8069, 0.5854, 0.6803], ["O", 0.0642, 0.9228, 0.7811], ["Sc", 0.4816, 0.0109, 0.777], ["O", 0.3516, 0.833, 0.8693], ["O", 0.4386, 0.0388, 0.6497], ["Al", 0.156, 0.3719, 0.9217], ["Sc", 0.0786, 0.3718, 0.5461], ["Sc", 0.7674, 0.7646, 0.5582], ["O", 0.3847, 0.8563, 0.5714], ["O", 0.3871, 0.3021, 0.5315], ["O", 0.2624, 0.6348, 0.9007], ["Al", 0.838, 0.3297, 0.918], ["Al", 0.8638, 0.4883, 0.5182], ["O", 0.46, 0.7201, 0.7874], ["O", 0.2676, 0.3111, 0.8058], ["Al", 0.5336, 0.6042, 0.7608], ["O", 0.6435, 0.1059, 0.8699], ["O", 0.6449, 0.1372, 0.6557], ["Sc", 0.7478, 0.3283, 0.5809], ["O", 0.6909, 0.3275, 0.9164], ["O", 0.2043, 0.9249, 0.6317], ["O", 0.2788, 0.3045, 0.8999], ["O", 0.0303, 0.0303, 0.5932], ["Al", 0.492, 0.1246, 0.855], ["O", 0.8966, 0.3752, 0.5511], ["O", 0.873, 0.3602, 0.9709], ["O", 0.6083, 0.8565, 0.6405], ["O", 0.8019, 0.8133, 0.705], ["Sc", 0.1255, 0.6628, 0.5399], ["O", 0.2047, 0.6039, 0.6697], ["Al", 0.3087, 0.3524, 0.6477], ["Al", 0.2453, 0.2266, 0.8513], ["Al", 0.5224, 0.3471, 0.5133], ["O", 0.0694, 0.4516, 0.726], ["O", 0.1609, 0.8594, 0.5442], ["Al", 0.6158, 0.5787, 0.5317], ["O", 0.752, 0.0901, 0.4997], ["O", 0.3946, 0.3309, 0.9761], ["O", 0.6605, 0.6364, 0.7916], ["O", 0.5232, 0.6547, 0.879], ["O", 0.0902, 0.7592, 0.9579], ["O", 0.8719, 0.004, 0.648], ["Al", 0.3745, 0.7897, 0.7485], ["Sc", 0.5022, 0.7957, 0.8427], ["O", 0.9336, 0.9024, 0.9795], ["O", 0.6728, 0.8328, 0.8502], ["O", 0.6575, 0.3672, 0.7153], ["O", 0.4669, 0.4639, 0.911], ["Al", 0.6189, 0.1243, 0.5203], ["O", 0.38, 0.6421, 0.7226], ["Sc", 0.014, 0.7534, 0.7937], ["O", 0.5956, 0.2399, 0.4864], ["O", 0.1652, 0.933, 0.8569], ["Al", 0.4148, 0.3277, 0.921], ["O", 0.5187, 0.0161, 0.5099], ["O", 0.1897, 0.6894, 0.5953], ["O", 0.1884, 0.3833, 0.4975], ["O", 0.6616, 0.9855, 0.7858], ["Sc", 0.6652, 0.4817, 0.6701], ["Al", 0.0433, 0.9109, 0.9417], ["O", 0.997, 0.5765, 0.8198], ["Al", 0.3963, 0.5783, 0.8863], ["Al", 0.3888, 0.9545, 0.5308], ["Al", 0.2328, 0.1666, 0.7006], ["O", 0.8423, 0.0189, 0.8433], ["O", 0.8107, 0.0559, 0.7194], ["Sc", 0.554, 0.2792, 0.7571], ["O", 0.2516, 0.6403, 0.5021], ["O", 0.3395, 0.268, 0.6907], ["O", 0.6037, 0.1909, 0.5681], ["O", 0.7801, 0.6191, 0.8681], ["O", 0.6225, 0.6228, 0.7153], ["O", 0.1232, 0.1544, 0.662], ["Al", 0.7081, 0.0938, 0.7551], ["O", 0.7606, 0.0777, 0.9337], ["O", 0.467, 0.5397, 0.5584], ["Al", 0.7384, 0.7127, 0.8288], ["O", 0.0891, 0.2726, 0.9522], ["O", 0.0041, 0.5455, 0.5057], ["O", 0.0043, 0.5531, 0.6148], ["Al", 0.8314, 0.9691, 0.5114], ["O", 0.6065, 0.7228, 0.5551], ["Al", 0.1478, 0.3576, 0.7678], ["Al", 0.861, 0.0696, 0.8944], ["Al", 0.9847, 0.5109, 0.7688], ["Sc", 0.9932, 0.3104, 0.85], ["Sc", 0.519, 0.2007, 0.6214], ["Al", 0.2985, 0.2136, 0.5616], ["Sc", 0.0594, 0.3215, 0.6835], ["Al", 0.9196, 0.5659, 0.8678], ["O", 0.4864, 0.1802, 0.8033], ["Sc", 0.8067, 0.1612, 0.6637], ["O", 0.1127, 0.4104, 0.8718], ["O", 0.1661, 0.3974, 0.6422], ["O", 0.6845, 0.5704, 0.9531], ["O", 0.0182, 0.6554, 0.746], ["Al", 0.4991, 0.4944, 0.6084], ["O", 0.4942, 0.2137, 0.903], ["Sc", 0.3368, 0.9191, 0.6724]]}, "structure_after_r2scan": {"lattice_angstrom": [[11.782, 0.0, 0.0], [0.0, 11.782, 0.0], [0.0, 0.0, 32.603]], "sites_fractional": [["Ga", 0.0274, 0.0279, 0.4505], ["In", 0.2452, 0.2407, 0.4658], ["Ga", 0.9817, 0.4815, 0.4486], ["In", 0.2613, 0.7534, 0.4542], ["Ga", 0.4709, 0.9741, 0.4519], ["In", 0.7483, 0.2564, 0.4548], ["Ga", 0.5092, 0.511, 0.4404], ["In", 0.7188, 0.7149, 0.4525], ["As", 0.1164, 0.3632, 0.409], ["As", 0.3833, 0.132, 0.412], ["As", 0.1136, 0.8701, 0.4097], ["As", 0.3806, 0.6321, 0.4025], ["As", 0.6212, 0.3725, 0.402], ["As", 0.8872, 0.1332, 0.4085], ["As", 0.6081, 0.8677, 0.4086], ["As", 0.884, 0.6297, 0.4073], ["Ga", 0.0006, 0.2528, 0.361], ["In", 0.2512, 0.0015, 0.3647], ["Ga", 0.9999, 0.752, 0.3618], ["In", 0.2434, 0.4944, 0.3625], ["Ga", 0.499, 0.2484, 0.3619], ["In", 0.7498, 0.9997, 0.3645], ["Ga", 0.4995, 0.752, 0.3594], ["In", 0.7546, 0.5028, 0.3606], ["As", 0.1151, 0.125, 0.3162], ["As", 0.385, 0.375, 0.3162], ["As", 0.1151, 0.625, 0.3162], ["As", 0.385, 0.875, 0.3162], ["As", 0.6151, 0.125, 0.3162], ["As", 0.885, 0.375, 0.3162], ["As", 0.6151, 0.625, 0.3162], ["As", 0.885, 0.875, 0.3162], ["Ga", 0.0, 0.0, 0.271], ["In", 0.25, 0.25, 0.271], ["Ga", 0.0, 0.5, 0.271], ["In", 0.25, 0.75, 0.271], ["Ga", 0.5, 0.0, 0.271], ["In", 0.75, 0.25, 0.271], ["Ga", 0.5, 0.5, 0.271], ["In", 0.75, 0.75, 0.271], ["As", 0.1151, 0.375, 0.2259], ["As", 0.385, 0.125, 0.2259], ["As", 0.1151, 0.875, 0.2259], ["As", 0.385, 0.625, 0.2259], ["As", 0.6151, 0.375, 0.2259], ["As", 0.885, 0.125, 0.2259], ["As", 0.6151, 0.875, 0.2259], ["As", 0.885, 0.625, 0.2259], ["Ga", 0.0, 0.25, 0.1807], ["In", 0.25, 0.0, 0.1807], ["Ga", 0.0, 0.75, 0.1807], ["In", 0.25, 0.5, 0.1807], ["Ga", 0.5, 0.25, 0.1807], ["In", 0.75, 0.0, 0.1807], ["Ga", 0.5, 0.75, 0.1807], ["In", 0.75, 0.5, 0.1807], ["As", 0.1151, 0.125, 0.1355], ["As", 0.385, 0.375, 0.1355], ["As", 0.1151, 0.625, 0.1355], ["As", 0.385, 0.875, 0.1355], ["As", 0.6151, 0.125, 0.1355], ["As", 0.885, 0.375, 0.1355], ["As", 0.6151, 0.625, 0.1355], ["As", 0.885, 0.875, 0.1355], ["Ga", 0.0002, 0.0031, 0.09], ["In", 0.2507, 0.2445, 0.0907], ["Ga", 0.0023, 0.5025, 0.0903], ["In", 0.2572, 0.7401, 0.0909], ["Ga", 0.5021, 0.9986, 0.0902], ["In", 0.7565, 0.245, 0.0894], ["Ga", 0.5056, 0.4978, 0.0906], ["In", 0.7542, 0.7461, 0.0881], ["As", 0.1171, 0.3749, 0.0469], ["As", 0.379, 0.1128, 0.0448], ["As", 0.1213, 0.8727, 0.0508], ["As", 0.392, 0.6164, 0.041], ["As", 0.6168, 0.3711, 0.0464], ["As", 0.8959, 0.1313, 0.0403], ["As", 0.6285, 0.8863, 0.0419], ["As", 0.8879, 0.6181, 0.0408], ["Ga", 0.995, 0.28, 0.9948], ["In", 0.2637, 0.9644, 0.9998], ["Ga", 0.9943, 0.77, 0.0049], ["In", 0.2824, 0.4522, 0.001], ["Ga", 0.5024, 0.2377, 0.0052], ["In", 0.7419, 0.0347, 0.9938], ["Ga", 0.4763, 0.7851, 0.0078], ["In", 0.7588, 0.4756, 0.9977], ["Al", 0.3401, 0.4276, 0.7959], ["Sc", 0.6936, 0.7156, 0.6623], ["O", 0.5965, 0.5996, 0.4759], ["O", 0.8841, 0.2728, 0.6909], ["Sc", 0.1097, 0.0202, 0.5386], ["O", 0.4737, 0.4382, 0.7712], ["Al", 0.0788, 0.003, 0.643], ["O", 0.1772, 0.4876, 0.566], ["O", 0.7143, 0.2162, 0.7739], ["O", 0.0013, 0.3482, 0.7909], ["O", 0.5604, 0.5944, 0.632], ["Al", 0.3362, 0.6137, 0.6663], ["Al", 0.869, 0.9228, 0.6948], ["Sc", 0.6358, 0.5135, 0.9], ["O", 0.3632, 0.4789, 0.6401], ["O", 0.1804, 0.965, 0.9434], ["O", 0.9657, 0.9851, 0.5009], ["O", 0.4305, 0.4307, 0.4793], ["Sc", 0.3004, 0.4823, 0.5204], ["O", 0.3886, 0.8622, 0.9737], ["O", 0.3334, 0.5067, 0.8399], ["O", 0.8948, 0.2006, 0.8911], ["O", 0.2126, 0.4813, 0.7734], ["O", 0.3456, 0.2542, 0.6029], ["Al", 0.8664, 0.0255, 0.5957], ["O", 0.3565, 0.8865, 0.4781], ["O", 0.5601, 0.0957, 0.7311], ["O", 0.5572, 0.3573, 0.6252], ["Al", 0.1347, 0.537, 0.619], ["O", 0.9801, 0.9695, 0.899], ["O", 0.7637, 0.5849, 0.5317], ["Al", 0.1302, 0.9129, 0.7315], ["O", 0.329, 0.0946, 0.8619], ["Sc", 0.1638, 0.5586, 0.8456], ["O", 0.7858, 0.8149, 0.4974], ["O", 0.45, 0.8804, 0.7175], ["Sc", 0.2863, 0.9538, 0.8937], ["O", 0.8411, 0.7363, 0.7945], ["Sc", 0.0259, 0.0015, 0.836], ["O", 0.7656, 0.4339, 0.6197], ["Sc", 0.5607, 0.9812, 0.6778], ["O", 0.2896, 0.0466, 0.5476], ["O", 0.5005, 0.9603, 0.8381], ["Al", 0.2304, 0.8154, 0.5897], ["Sc", 0.8032, 0.3293, 0.7408], ["O", 0.3591, 0.7449, 0.6418], ["Al", 0.1376, 0.6251, 0.9299], ["O", 0.8197, 0.169, 0.6015], ["O", 0.6017, 0.1542, 0.9742], ["Sc", 0.775, 0.6417, 0.7429], ["O", 0.0985, 0.158, 0.8431], ["Al", 0.8536, 0.5554, 0.6277], ["O", 0.1453, 0.0961, 0.4781], ["O", 0.8875, 0.4137, 0.8818], ["O", 0.7966, 0.6904, 0.6123], ["O", 0.6241, 0.4052, 0.5342], ["O", 0.1376, 0.2068, 0.5562], ["Sc", 0.1708, 0.6026, 0.727], ["O", 0.846, 0.4086, 0.4679], ["O", 0.0347, 0.6117, 0.8921], ["Al", 0.2489, 0.8272, 0.8249], ["Al", 0.6822, 0.9678, 0.8387], ["O", 0.0227, 0.9307, 0.6915], ["Sc", 0.4952, 0.7501, 0.602], ["O", 0.2165, 0.7894, 0.7239], ["O", 0.2357, 0.0111, 0.7132], ["O", 0.172, 0.7058, 0.8124], ["O", 0.3308, 0.8847, 0.7853], ["O", 0.1677, 0.4862, 0.9524], ["O", 0.8321, 0.4852, 0.7591], ["Al", 0.6357, 0.1704, 0.9181], ["O", 0.8015, 0.9283, 0.5632], ["O", 0.1366, 0.2313, 0.7318], ["O", 0.7961, 0.5698, 0.6785], ["O", 0.0546, 0.9086, 0.7792], ["Sc", 0.4737, 0.9968, 0.7769], ["O", 0.3462, 0.8141, 0.8667], ["O", 0.4263, 0.0253, 0.6478], ["Al", 0.1531, 0.36, 0.9206], ["Sc", 0.0702, 0.3591, 0.5485], ["Sc", 0.7551, 0.75, 0.557], ["O", 0.373, 0.8376, 0.5684], ["O", 0.3691, 0.2636, 0.5211], ["O", 0.2593, 0.6194, 0.8991], ["Al", 0.834, 0.3174, 0.9174], ["Al", 0.8573, 0.4781, 0.5169], ["O", 0.4528, 0.7037, 0.7845], ["O", 0.2613, 0.2959, 0.8045], ["Al", 0.5304, 0.5872, 0.7615], ["O", 0.638, 0.0914, 0.8689], ["O", 0.6309, 0.1243, 0.6543], ["Sc", 0.7366, 0.314, 0.5787], ["O", 0.6871, 0.3161, 0.914], ["O", 0.1951, 0.914, 0.6294], ["O", 0.275, 0.291, 0.8988], ["O", 0.0152, 0.0152, 0.5932], ["Al", 0.4867, 0.1103, 0.8546], ["O", 0.8858, 0.3609, 0.5485], ["O", 0.8681, 0.3503, 0.9701], ["O", 0.5952, 0.8402, 0.6393], ["O", 0.7909, 0.7982, 0.7042], ["Sc", 0.1092, 0.6577, 0.5391], ["O", 0.1876, 0.5882, 0.6678], ["Al", 0.2924, 0.3403, 0.6431], ["Al", 0.2403, 0.2129, 0.8506], ["Al", 0.5063, 0.3288, 0.5103], ["O", 0.0601, 0.4361, 0.7248], ["O", 0.1468, 0.8432, 0.5433], ["Al", 0.6041, 0.5621, 0.5306], ["O", 0.7422, 0.0759, 0.4988], ["O", 0.3924, 0.3228, 0.975], ["O", 0.6544, 0.6206, 0.7919], ["O", 0.5201, 0.6384, 0.8764], ["O", 0.0892, 0.7482, 0.9565], ["O", 0.846, 0.986, 0.6466], ["Al", 0.3655, 0.7739, 0.7462], ["Sc", 0.4973, 0.7795, 0.8406], ["O", 0.9345, 0.894, 0.9784], ["O", 0.6677, 0.8183, 0.8493], ["O", 0.6522, 0.3489, 0.7141], ["O", 0.4634, 0.4492, 0.9087], ["Al", 0.6092, 0.1116, 0.519], ["O", 0.3616, 0.6298, 0.7194], ["Sc", 0.0067, 0.7382, 0.7925], ["O", 0.5866, 0.2254, 0.4839], ["O", 0.1616, 0.9176, 0.8546], ["Al", 0.4107, 0.3144, 0.9201], ["O", 0.5084, 0.0033, 0.5092], ["O", 0.1721, 0.6787, 0.5948], ["O", 0.1753, 0.3758, 0.4992], ["O", 0.6539, 0.9698, 0.7854], ["Sc", 0.6533, 0.4655, 0.6694], ["Al", 0.0428, 0.9002, 0.9406], ["O", 0.9918, 0.5615, 0.819], ["Al", 0.3929, 0.5633, 0.8842], ["Al", 0.3788, 0.9392, 0.5292], ["Al", 0.222, 0.1531, 0.6983], ["O", 0.8369, 0.0045, 0.8428], ["O", 0.802, 0.0424, 0.7186], ["Sc", 0.5502, 0.263, 0.7568], ["O", 0.2368, 0.6334, 0.5006], ["O", 0.3261, 0.253, 0.6849], ["O", 0.5904, 0.18, 0.5665], ["O", 0.7767, 0.6041, 0.8675], ["O", 0.6136, 0.6059, 0.715], ["O", 0.1124, 0.1419, 0.66], ["Al", 0.7004, 0.077, 0.7546], ["O", 0.7559, 0.0656, 0.9326], ["O", 0.4533, 0.523, 0.5571], ["Al", 0.7333, 0.6973, 0.8287], ["O", 0.084, 0.2616, 0.9508], ["O", 0.9937, 0.5416, 0.5047], ["O", 0.9887, 0.5386, 0.6098], ["Al", 0.8223, 0.9553, 0.5103], ["O", 0.5944, 0.706, 0.5537], ["Al", 0.1406, 0.342, 0.7668], ["Al", 0.8578, 0.056, 0.8938], ["Al", 0.9773, 0.4956, 0.7682], ["Sc", 0.9889, 0.2966, 0.8496], ["Sc", 0.5057, 0.1881, 0.6207], ["Al", 0.2864, 0.1934, 0.559], ["Sc", 0.0488, 0.3076, 0.6824], ["Al", 0.9165, 0.5526, 0.8673], ["O", 0.4806, 0.1653, 0.8026], ["Sc", 0.7925, 0.1477, 0.6629], ["O", 0.1101, 0.3964, 0.8704], ["O", 0.1486, 0.3825, 0.638], ["O", 0.6813, 0.5576, 0.952], ["O", 0.0092, 0.64, 0.7451], ["Al", 0.4852, 0.48, 0.6075], ["O", 0.4894, 0.1999, 0.9021], ["Sc", 0.3247, 0.9041, 0.6714]]}, "definitions": "The barrier for holes is the channel's valence edge less the insulator's, and that for electrons is the insulator's conduction edge less the channel's. By our own rule, the glass's valence edge passes over one filled level for every 20 anions, which in oxides usually puts it 0.2 to 0.7 eV under the highest, and with nitrogen can put it further. Its conduction edge passes over up to as many empty levels that are spread over fewer than ten atoms.", "run_times": ["r²SCAN and HSE06 on the channel's crystal in our DFT code (8 atoms): 279 s on 16 vCPUs (AMD EPYC).", "melt, quench and vibrations of the glass with PET-MAD, 6 runs (120 atoms): 1,468 to 2,858 s each on 4 vCPUs (AMD EPYC, Intel Xeon).", "r²SCAN relaxation of the glass in our DFT code, 6 runs (120 atoms): 139 to 681 s each on 16 vCPUs (AMD EPYC).", "levels of the glass in our DFT code, once with HSE06 and twice with dielectric-dependent PBE0, 6 runs (120 atoms): 236 to 462 s each on 16 vCPUs (AMD EPYC, Intel Xeon).", "melt and quench of the insulator on the channel with PET-MAD, 10 runs (260 atoms): 1,115 to 1,648 s each on 16 vCPUs (AMD EPYC).", "r²SCAN relaxation of the stack in our DFT code, 10 runs (260 atoms): 337 to 635 s each on 16 vCPUs (Intel Xeon)."]}